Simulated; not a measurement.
{"formula": "Na5EuNbP4", "space_group": "Cc", "property": "band gap", "method": {"name": "HSE06, without phonons or spin–orbit coupling", "program": "our DFT code", "known_error": "In our tests on three rock-salt chalcogenides of divalent europium, HSE06's gap was 1 to 1.5 eV narrower than the measured one, and we have no test on its other compounds."}, "notes": ["The least direct gap is taken within one spin.", "With divalent europium this gap depends on the code: VASP's is usually about 0.3 eV narrower than our DFT code's.", "HSE06 with spin–orbit coupling isn't set up here for magnets.", "Coordinates of k are in the reciprocal axes of the conventional cell.", "The remaining notes are on the crystal's structure and ground state.", "r²SCAN can make the volume of a compound of divalent Eu 5% too small.", "r²SCAN puts europium's filled 4f states too high, so the real gap may be much wider than r²SCAN's.", "r²SCAN can choose the wrong magnetic order, or give one to a crystal that really has none."], "caution": "The crystal's structure or ground state is in some doubt; see the notes after the results.", "structure": {"cell": {"a": 9.249, "b": 16.078, "c": 7.267, "beta": 91.04}, "sites": [["Na", "4a", 0, 0.0337, 0], ["Na", "4a", 0.0112, 0.3611, 0.3354], ["Na", "4a", 0.2274, 0.4309, 0.8077], ["Na", "4a", 0.2887, 0.0703, 0.3475], ["Na", "4a", 0.3021, 0.2667, 0.4992], ["Eu", "4a", 0.2094, 0.236, 0.0064], ["Nb", "4a", 0.0077, 0.1649, 0.6105], ["P", "4a", 0.0026, 0.3066, 0.7206], ["P", "4a", 0.0082, 0.171, 0.2812], ["P", "4a", 0.2178, 0.0976, 0.7312], ["P", "4a", 0.2896, 0.4024, 0.201]], "relaxed_in": "r²SCAN", "starting_structure": "a guess, made by putting other elements into another crystal's structure, and relaxing or resizing it with learned potentials"}, "values": {"band_gap_eV": 1.32, "gap_type": "indirect", "valence_top_at": "zone-boundary point k = (0, 0, 0.5)", "conduction_bottom_at": "Γ", "least_direct_gap_eV": 1.47, "least_direct_gap_at": "Γ", "band_gap_with_spin_orbit_eV": null}, "ground_state": {"method": "r²SCAN", "program": "our DFT code", "energy_above_hull_meV_per_atom": 0, "band_gap_eV": 0.21, "magnetic_order": "ferromagnetic", "kind_of_order_is_decided_in_this_method": false}, "notes_on_the_results": {"notes": ["Both edges belong to the majority spin.", "The remaining notes are on the crystal's structure and ground state.", "The magnetic order is undecided, since the lowest states are too close to rank with confidence.", "The gap depends on the order: in r²SCAN and on the same k-points, another state, with opposed spins and no net moment, has a gap that is 0.06 eV wider."]}, "run_times": {"this_property": ["Our DFT code, HSE06 single point with band energies (22 atoms, 3×3×3 k-mesh, bands at 5 k-points, spin-polarised): 51 s on 32 vCPUs (AMD EPYC)."]}}